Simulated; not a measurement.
{"formula": "NaBa2CuH6", "space_group": "Fm-3m", "property": "relaxed structure and formation energy", "method": {"name": "r²SCAN", "program": "dft", "known_error": "On compounds other than oxides and halides in our tests, it missed measured formation enthalpies by 0.06 eV per atom and volumes by 1.6% on average. Its competing phases and elements may have used any of our builds. Put on one zero, their energies agreed within 0.13 meV per atom in nine of ten, but about one magnetic run in fifty ended in another state."}, "notes": ["A learned potential took the relaxation's first steps, and DFT finished it. No distortion of lower symmetry was looked for, except any that an order of spins or orbitals brings, so the crystal may be unstable against one.", "The hull is built from a list of measured and predicted phases of these elements, in the same method. Most of those were relaxed by a learned potential and then loosely by DFT, which in a few left the potential's cell as it was.", "In our tests the cohesive energies of 22 transition metals missed by 0.4 eV per atom on average, and a compound carries its elements' errors in proportion.", "The formation energy leaves out zero-point energy, which matters with so much hydrogen.", "The formation energy is relative to bcc Na, bcc Ba, fcc Cu and H₂ molecules.", "Our list of phases has no other structure of this formula, so none was compared."], "structure": {"cell": {"a": 8.122}, "sites": [["Na", "4a", 0, 0, 0], ["Ba", "8c", 0.25, 0.25, 0.25], ["Cu", "4b", 0.5, 0.5, 0.5], ["H", "24e", 0.2744, 0, 0]], "relaxed_in": "r²SCAN", "before_relaxation": {"source": "a calculated one from the Alexandria database", "space_group": "Fm-3m", "cell": {"a": 8.173}, "sites": [["Na", "4a", 0, 0, 0], ["Ba", "8c", 0.25, 0.25, 0.25], ["Cu", "4b", 0.5, 0.5, 0.5], ["H", "24e", 0.2747, 0, 0]]}}, "values": {"formation_energy_eV_per_atom": -0.423, "energy_above_hull_meV_per_atom": 39, "cohesive_energy_eV_per_atom": 2.73, "band_gap_eV": 1.08, "gap_is_direct": true, "least_direct_gap_eV": 1.08, "density_g_per_cm3": 4.55, "volume_Å3_per_atom": 13.39, "magnetic_order": "none", "dimensions_of_bonding": 3, "is_polar": false, "nearest_neighbours_Å": {"Cu–H": 1.83, "Na–H": 2.23, "Ba–H": 2.88}, "neighbours": {"Na": "6 H at 2.23 Å [NaH₆ octahedron]", "Ba": "12 H at 2.88 Å [BaH₁₂ cuboctahedron]", "Cu": "6 H at 1.83 Å [CuH₆ octahedron]", "H": "1 Cu at 1.83 Å, 1 Na at 2.23 Å and 4 Ba at 2.88 Å"}, "shortest_distances_of_other_pairs_Å": {"Na–Ba": 3.52, "Ba–Cu": 3.52}, "lowest_mixture_of_other_formulas": [{"formula": "BaCuH3", "space_group": "Cmc2_1", "share_of_atoms": 0.5, "formation_energy_eV_per_atom": -0.427, "structure_is_by_analogy": true}, {"formula": "BaH2", "space_group": "Pnma", "share_of_atoms": 0.3, "formation_energy_eV_per_atom": -0.637, "structure_is_from": "the Materials Project"}, {"formula": "NaH", "space_group": "Fm-3m", "share_of_atoms": 0.2, "formation_energy_eV_per_atom": -0.288, "structure_is_from": "the Materials Project"}], "energy_above_that_mixture_meV_per_atom": 39}, "notes_on_the_results": {"notes": ["Through its 6 H, Na shares faces with 8 Ba, and corners with 6 Cu. Through its 12 H, Ba shares faces with 4 Na, 6 Ba and 4 Cu, and corners with 12 Ba. Through its 6 H, Cu shares faces with 8 Ba, and corners with 6 Na.", "No moments survive from a start with parallel spins.", "The band gap is direct, at X.", "At its size, the gap in r²SCAN is typically 20 to 40% too narrow, by our tests, and can be under half the real one."]}, "run_times": {"relaxation_and_ground_state": ["The learned potential PET-MAD, first guess at the structure, which DFT may not use (10 atoms): 9 s on 4 vCPUs (AMD EPYC).", "r²SCAN single point, 2 runs (10 atoms): 7 s (7×7×7 k-mesh) and 8 s (4×4×4 k-mesh, spin-polarised) on 4 vCPUs (Intel Xeon).", "r²SCAN relaxation (10 atoms, 4×4×4 k-mesh, 4 steps): 8 s on 4 vCPUs (Intel Xeon).", "r²SCAN single point with band energies, 2 runs (10 atoms, 4×4×4 k-mesh): 6 s (bands at 10 k-points) and 8 s (bands at 33 k-points) on 4 vCPUs (Intel Xeon).", "Together these used 3.1 vCPU-minutes."]}}